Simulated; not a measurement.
{"formula": "CuSb6O8(SO4)2", "space_group": "P-1", "property": "lattice thermal conductivity", "of": {"temperature_K": 600}, "method": {"name": "the phonons' Boltzmann equation with three-phonon, four-phonon and isotope scattering but none by spins, and wave-like tunnelling between branches, on forces from r²SCAN+rVV10", "program": "The DFT code, phono3py 4.13 and FourPhonon 1.3, with our own scripts for the force constants", "known_error": "In our tests near 300 K, some in PBEsol, crystals that were too anharmonic for this method or had imaginary modes came out at 0.3 to 4 times the measured value."}, "notes": ["The forces are those of the antiferromagnetic state that was calculated, at 0 K. Heat that the spins carry is left out, and so is their scattering of phonons. That scattering would lower the lattice's part, above all where the spins are disordered. In our test at 300 K, MnF₂, MnO and MnTe, and NiO and Fe₂O₃ with a U, came out at 0.7 to 1.4 times their measured conductivities, but Cr₂O₃ at 3.4 times.", "An element's sites are numbered in the order in which the structure lists them.", "Wavevectors q are in the reciprocal axes of the conventional cell.", "The values leave out spin–orbit coupling.", "The remaining notes are on the crystal's structure and ground state.", "r²SCAN binds monovalent Cu in oxides too weakly against divalent Cu and the metal, by about 0.1 eV for each Cu atom in our test against measurement. So it makes Cu₂O unstable against CuO and Cu, though the real one is stable.", "Without a U, the gap in r²SCAN+rVV10 of a compound with moments on an open d shell can be several times too narrow.", "r²SCAN+rVV10 can choose the wrong magnetic order, or give one to a crystal that really has none."], "caution": "Some of these results are doubtful; see the notes after them.", "values": {"conductivity_W_per_m_K": null}, "structure": {"cell": {"a": 5.514, "b": 7.654, "c": 9.263, "alpha": 96.37, "beta": 93.7, "gamma": 109.89}, "sites": [["Cu", "1a", 0, 0, 0], ["Sb", "2i", 0.2963, 0.9822, 0.7195], ["Sb", "2i", 0.3423, 0.356, 0.303], ["Sb", "2i", 0.3431, 0.6636, 0.9829], ["O", "2i", 0.0361, 0.16, 0.1835], ["O", "2i", 0.058, 0.5187, 0.2715], ["O", "2i", 0.1058, 0.2603, 0.5982], ["O", "2i", 0.2482, 0.8499, 0.2533], ["O", "2i", 0.323, 0.7342, 0.4791], ["O", "2i", 0.3314, 0.129, 0.9227], ["O", "2i", 0.4422, 0.7985, 0.7961], ["O", "2i", 0.4638, 0.48, 0.1278], ["S", "2i", 0.1283, 0.712, 0.3559]], "relaxed_in": "r²SCAN+rVV10", "starting_structure": "a measured one from the Crystallography Open Database"}, "ground_state": {"method": "r²SCAN+rVV10", "program": "dft", "energy_above_hull_meV_per_atom": 10, "magnetic_order": "antiferromagnetic"}, "notes_on_the_results": {"notes": ["The conductivity isn't settled, since the calculation gives its phonons a mean width of 22.7% of their frequencies, counting none as over 100%, which is too wide for the method, whose limit is 8%. That width may be the method's error, since the crystal has stiff bonds, with phonons up to 1200 cm⁻¹, and where such bonds swing, as in a molecular ion, this method can overstate four-phonon scattering. Without four-phonon scattering, whose calculated rates are unsure once they are so high, the mean width would be 5.4%. The fitted force constants give no imaginary phonon.", "Much of the heat would pass by tunnelling between modes, which this method overestimates in a crystal of weakly bound layers, chains or molecules. The solution itself came to 0.89 W/(m K), as a mean over directions. That and the figures below may be far off, and count as no values. In our tests, crystals that were too anharmonic mostly came out at 0.4 to 0.9 times their measured conductivities, but CuI at 4 times. The force constants were fitted to the forces in 70 randomly displaced supercells, with Born charges found by perturbation theory with PBEsol+U, on the crystal as relaxed in that, with a U of 7 eV on Cu.", "By direction, the solution came to 0.99 W/(m K) along a, 0.92 along b and 0.77 along c, and its principal values are 0.75, 0.92 and 1.00. The lowest lies 11° from the normal to a and b. The lowest isn't settled, since much of it is tunnelling between modes, which this method overestimates across weakly bound layers or chains.", "The heat capacity is 2.57 MJ/(m³ K). In displacements as large as classical thermal motion's, the cubic forces are 19% of the harmonic ones. The strongest bonds set that figure, which says little of a loosely held atom. Over all the modes, most of which carry little heat, the phonons' widths are on average 22.7% of their frequencies, and would be 5.4% without four-phonon scattering. Four-phonon collisions make 42% of the scattering of those that carry the heat.", "Half of the heat is carried by phonons below 41 cm⁻¹, and nine tenths below 559, in a spectrum that reaches 1200 and whose widest gap runs from 722 to 939. Half is carried by free paths of over 0.74 nm, in modes that hold 1.2% of the heat capacity. Half is carried by phonons that are faster than 1.7 km/s, and half by those that live longer than 0.58 ps. These medians follow whichever modes still carry the heat, so more scattering can raise them.", "By frequency, in steps of 100 cm⁻¹ from zero, the shares of the heat are 58, 8, 14, 1, 6, 6 and 6%, with 2% above 700. By branch, counted from the lowest at each wavevector, the first 6 carry 17, 25, 13, 1, 0 and 0%, and the other 69 together 44%.", "These are the 8 modes with the largest shares of the heat on this mesh of 225 wavevectors, each with its number of equivalent wavevectors, its frequency, speed and lifetime, and their joint share: branch 2 at q = (1/9, 0, 0), ×2, 17 cm⁻¹, 2.8 km/s, 8.8 ps, 6.3%; branch 3 at q = (1/9, 0, 0), ×2, 27 cm⁻¹, 3.7 km/s, 4.4 ps, 5.7%; branch 2 at q = (0, 1/5, 0), ×2, 23 cm⁻¹, 2.5 km/s, 2.9 ps, 2.2%; branch 2 at q = (0, 0, 1/5), ×2, 14 cm⁻¹, 2.2 km/s, 4.4 ps, 2.1%; branch 2 at q = (1/9, −1/5, 0), ×2, 22 cm⁻¹, 2.4 km/s, 3.0 ps, 2.0%; branch 2 at q = (0, 1/5, −1/5), ×2, 29 cm⁻¹, 2.4 km/s, 3.0 ps, 1.8%; branch 1 at q = (1/9, −1/5, 0), ×2, 17 cm⁻¹, 2.2 km/s, 2.8 ps, 1.6%; branch 3 at q = (1/9, −1/5, 0), ×2, 41 cm⁻¹, 3.7 km/s, 0.89 ps, 1.4%. The modes nearest Γ also stand for the longer waves that the mesh misses, so their shares, and those of the lowest frequencies, depend on the mesh. The four-phonon rates are sampled at random, so the lifetime and share of a mode that is scattered mostly that way can be far off.", "It would be 28% higher without four-phonon scattering, the same with one isotope of each element, and the same by relaxation times. Tunnelling between modes gives 81% of it, or 0.72 W/(m K), which is left out of the shares of the heat above. Our own correction for the longest sound waves, which phono3py's mesh samples poorly, gives 3% of the conductivity. In grains of 100 nm, whose walls scatter every phonon, it is 0.88 W/(m K), or 99% as much. Of the heat in those grains, tunnelling aside, half is carried below 45 cm⁻¹ and nine tenths below 568, and the lowest three branches carry 52%. Tunnelling isn't calculated again for the mean values without four-phonon scattering, with one isotope of each element and in grains, but is held at 0.72 W/(m K).", "By the fitted force constants, the lowest optical mode at Γ is 53 cm⁻¹, with 65% of its kinetic energy on O (36% on O3 and 22% on O5), 15% on Sb and 13% on S; and the lowest mode of the waves that double the cell, at q = (0, 0, 1/2), is 19 cm⁻¹, with 61% of its kinetic energy on Sb (22% on Sb3 and 20% on Sb1) and 26% on O. Under 40 cm⁻¹ the fit can be off by tens of cm⁻¹, and can hide a weak instability.", "At 600 K its phonons are strongly damped. Heat then also shifts their frequencies, which is left out, and can change the value by a third or more. The widths and the four-phonon share may be too high, and the conductivity too low, since the crystal has stiff bonds, with phonons up to 1200 cm⁻¹, and where such bonds swing, as in a molecular ion, this method can overstate four-phonon scattering.", "A separate calculation of its harmonic spectrum, by frozen waves, found no imaginary mode at its own wavevectors."]}, "run_times": {"this_property": ["Drawing of randomly displaced supercells: 10 s on 4 vCPUs (AMD EPYC).", "r²SCAN+rVV10 single point, 74 runs (spin-polarised): from 52 s (200 atoms, 2 k-points) to 9.6 min (250 atoms, 2×2×2 k-mesh) on 16 vCPUs (AMD EPYC), summing to 3.2 h.", "PBEsol+U single point, 2 runs (50 atoms, 16 k-points, spin-polarised): 16 s each on 16 vCPUs (AMD EPYC).", "PBEsol+U search for the lowest filling of the orbitals (50 atoms, 6 k-points, spin-polarised, light settings): 36 s on 4 vCPUs (AMD EPYC).", "PBEsol+U relaxation, 2 runs (50 atoms, spin-polarised): 57 s (60 k-points, 2 steps) and 73 s (16 k-points, 12 steps) on 16 vCPUs (AMD EPYC).", "PBEsol+U single point with band energies, 2 runs (50 atoms, 60 k-points, spin-polarised): 59 s (bands at 30 k-points) and 2.2 min (bands at 81 k-points) on 16 vCPUs (AMD EPYC).", "PBEsol+U DFPT permittivity and Born charges with their ground state (50 atoms, 36 k-points, 144-point k-mesh for the field's response in a reduced basis, spin-polarised): 15 min on 32 vCPUs (AMD EPYC).", "phono3py and FourPhonon, phonon Boltzmann transport with three-phonon scattering and randomly sampled four-phonon processes, after a fit of force constants to given forces (25 atoms, 225 three-phonon q-points): 19 min on 16 vCPUs (AMD EPYC).", "Together these used 67 vCPU-hours."]}}